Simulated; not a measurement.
{"formula": "Ti5Fe4Ir", "space_group": "P4/mmm", "property": "magnetocrystalline anisotropy and orbital moments", "method": {"name": "r²SCAN with spin–orbit coupling, in the projected form, by second variation, summed by tetrahedra", "program": "dft", "known_error": "On 20 ferromagnetic metals in our tests, given their measured structures and orders, it had the measured easy direction for 16 and the anisotropy constant within a factor of two for 10, but another order can reverse its sign. r²SCAN has no unique form for spins that can tilt. On 60 random magnets with small cells, in the DFT code but with smearing, older PAW data and coarser k-meshes, the spin–orbit part in its multicollinear form, which we trust less, differed from the projected form's by a median of 21%, and had the other sign for 6. In the projected form, second variation came within 10% of self-consistent runs for 56 of the 58 of those that had both."}, "notes": ["With so heavy an element, second variation can be a third off a self-consistent result.", "The anisotropy is for 0 K, and includes the dipolar energy. We haven't tested the orbital moments against measurements.", "An element's sites are numbered as they come in the structure.", "The remaining notes are on the crystal's structure and ground state.", "r²SCAN puts the magnetic metals Cr, Fe and Co too low in energy beside many of their compounds, so one that has been made can seem unstable, most of all where that element is among its competing phases.", "r²SCAN can give a metal moments that are too large, or that the real one lacks, and can choose the wrong order."], "caution": "The crystal's structure or ground state is in some doubt; see the notes after the results.", "values": {"anisotropy_constant_MJ_per_m3": 0.63, "anisotropy_energy_meV_per_magnetic_atom": 0.14, "easy_axis": "c", "direction_is_clear_of_the_k_point_error": true, "spin_magnetisation_T": 0.16, "orbital_moments_μB": {"spins along c": {"Ti1": -0.02, "Ti2": -0.02, "Ti3": -0.008, "Fe1": 0.043, "Fe2": 0.029, "Ir": 0.014}, "spins along a": {"Ti1": -0.021, "Ti2": -0.021, "Ti3": -0.018, "Fe1": 0.046, "Fe2": 0.028, "Ir": 0.027}}}, "structure": {"cell": {"a": 3.003, "c": 15.196}, "sites": [["Ti", "1a", 0, 0, 0], ["Ti", "2g", 0, 0, 0.1976], ["Ti", "2g", 0, 0, 0.3917], ["Fe", "2h", 0.5, 0.5, 0.0992], ["Fe", "2h", 0.5, 0.5, 0.2989], ["Ir", "1d", 0.5, 0.5, 0.5]], "relaxed_in": "r²SCAN", "starting_structure": "a calculated one from the Alexandria database"}, "ground_state": {"method": "r²SCAN", "program": "dft", "energy_above_hull_meV_per_atom": 19, "magnetic_order": "ferrimagnetic", "kind_of_order_is_decided_in_this_method": false}, "notes_on_the_results": {"notes": ["Spin–orbit coupling is added to the collinear state by second variation. In r²SCAN the spin moments within atomic spheres are Ti1 −0.89, Ti2 −0.80, Ti3 −0.45, Fe1 1.89, Fe2 1.64, Ir 0.09 μB. The magnetic atoms are taken to be those of Fe1 and Fe2.", "The easy axis is c. Spins at right angles to it, along a, cost 0.136 meV per magnetic atom more, so K = 0.63 MJ/m³, to within about 0.03 from the k-points and how they are summed.", "In meV per magnetic atom, the energy along a less that along c is made of +0.133 from spin–orbit coupling in second variation with smearing, +0.006 from removing the smearing and −0.003 from the dipolar fields between the atoms (without a sample's shape). Half the change in each element's spin–orbit energy is Ti −0.009, Fe −0.018, Ir +0.154. That splits what two elements cause together equally between them, and would add up to the first part if second order were exact.", "Orbital moments are means over a site's atoms, projected on orthogonalised (Löwdin) atomic orbitals, in second variation, and positive where parallel to the atom's spin.", "The anisotropy field 2|K|/M would be 10.0 T and the hardness 5.60, but no field, magnetic hardness or energy product is given as a value where μ₀M is under 0.2 T.", "The dipolar part is summed over the spin density of the run without spin–orbit coupling. It leaves out each atom's field on itself, taking an atom to be all the points that lie nearest to it.", "In its projected form, r²SCAN sees the spin density only along the direction that is being tested, so a tilt of the spins away from that direction has no exchange field.", "The finest k-mesh has 7,776 points. The directions' energies are summed on it by tetrahedra, which have no smearing but converge more slowly with the k-mesh. The density, the spin and orbital moments and the elements' shares have a Gaussian smearing of 0.1 eV. The PAW data and the cutoff, of 627 eV, are the defaults of the DFT code.", "The remaining notes are on the crystal's structure and ground state.", "The magnetic order is undecided, since the lowest states are too close to rank with confidence."]}, "run_times": {"this_property": ["r²SCAN single point (10 atoms, 288 k-points, spin-polarised): 36 s on 4 vCPUs (Intel Xeon).", "NumPy and SciPy, dipolar sum over the spin density: 7 s on 4 vCPUs (Intel Xeon).", "r²SCAN single point with force-theorem magnetic anisotropy, continued from the converged state, 2 runs (10 atoms, 288 k-points, spin-polarised): 4.7 min (2,304-point k-mesh for the non-self-consistent bands) and 10 min (7,776-point k-mesh for the non-self-consistent bands) on 4 vCPUs (Intel Xeon).", "Together these used 62 vCPU-minutes."]}}